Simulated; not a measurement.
{"formula": "Sc4Rh2PdCu", "space_group": "R-3m", "property": "orbital make-up of the electronic states", "method": {"name": "r²SCAN, with Löwdin's projections of the states", "program": "our DFT code", "known_error": "In our tests on 61 crystals, our DFT code and VASP agreed within 0.05 eV on a centre and 1 point on a share nine times in ten, but another choice of orbitals often changes a share by 10 to 60% of itself, and typically moves a centre by 0.1 eV, or by 0.3 for an early metal's d and 0.7 for a metal's p."}, "notes": ["Our DFT code projects the states on free atoms' orbitals, made orthogonal by Löwdin's method, and our own script averages over energy, so counts and shares are approximate.", "A shell's centre is the mean energy of the middle 80% of its filled states, over all its element's atoms, and its marks are the means around their 10% and 90% points. Its count includes its share of the bonds, so a formally empty shell has one too.", "Energies are from the Fermi level, and states are counted down to −12 eV, or −17 for Sc 3d. A shell may have gaps between its marks, so its centre is a mean and needn't be a level. Weight in a distant band can pull a mark far out, and the centre too.", "Densities of states are of both spins, and are converged to about 5%, except beside narrow peaks and in dips. Those at the Fermi level are averaged over about 0.1 eV, so beside a steep edge they take in its tail.", "The rest of the states lies in shells that aren't named, such as most elements' outer s, or in no orbital, as between the atoms. Most metals' empty p shells aren't projected on, so their neighbours' counts and shares take in part of that weight.", "The d shell of Sc is wide enough to take in part of the neighbours' states, so its weight in the filled states and at the Fermi level can be too high."], "values": {"filled_shells": {"Sc 3d": {"electrons_per_atom": 1.8, "centre_eV": -2.43, "lower_mark_eV": -4.4, "upper_mark_eV": -0.4}, "Rh 4d": {"electrons_per_atom": 8.4, "centre_eV": -2.79, "lower_mark_eV": -4.1, "upper_mark_eV": -1.9}, "Pd 4d": {"electrons_per_atom": 9.3, "centre_eV": -3.91, "lower_mark_eV": -4.5, "upper_mark_eV": -2.4}, "Cu 3d": {"electrons_per_atom": 9.7, "centre_eV": -3.39, "lower_mark_eV": -3.8, "upper_mark_eV": -2.4}}, "states_at_the_fermi_level_per_eV_per_atom": 0.55, "mean_states_per_eV_per_atom_in_ranges_from_the_fermi_level": {"−1.5 to 0 eV": 0.45, "−0.3 to 0 eV": 0.55, "0 to 0.3 eV": 0.57, "0 to 1.5 eV": 0.89}, "shares_at_the_fermi_level_percent": {"Sc 3d": 45, "Rh 4d": 17, "Pd 4d": 4, "Cu 3d": 3, "the rest": 32}, "states_at_the_fermi_level_per_eV_per_atom_of_its_element": {"Sc 3d": 0.5, "Rh 4d": 0.38, "Pd 4d": 0.16, "Cu 3d": 0.12}}, "structure": {"cell": {"a": 4.575, "c": 22.49}, "sites": [["Sc", "6c", 0, 0, 0.1258], ["Sc", "6c", 0, 0, 0.376], ["Rh", "6c", 0, 0, 0.2499], ["Pd", "3a", 0, 0, 0], ["Cu", "3b", 0, 0, 0.5]], "relaxed_in": "r²SCAN", "starting_structure": "a calculated one from the Alexandria database"}, "ground_state": {"method": "r²SCAN", "program": "our DFT code", "energy_above_hull_meV_per_atom": 14, "magnetic_order": "none"}, "notes_on_the_results": {"notes": ["Within 1.5 eV of the Fermi level the density of states, per eV and atom and averaged over about 0.1 eV, is highest (1.46) at the upper end of that range. Within 1.5 eV of the Fermi level it is lowest (0.34) at −0.75 eV."]}, "run_times": {"this_property": ["Our DFT code, r²SCAN single point with density of states (8 atoms, 9×9×9 k-mesh, 17×17×17 k-mesh for the density of states): 27 s on 16 vCPUs (AMD EPYC)."]}}